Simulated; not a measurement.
{"formula": "NiTiSnSe3", "space_group": "P2_1/m", "property": "relaxed structure and formation energy", "method": {"name": "r²SCAN+rVV10", "program": "dft", "known_error": "On layered crystals in our tests, it missed measured formation enthalpies by 0.08 eV per atom and volumes by 1.9% on average. Its competing phases and elements may have used any of our builds. Put on one zero, their energies agreed within 0.13 meV per atom in nine of ten, but about one magnetic run in fifty ended in another state."}, "notes": ["A learned potential took the relaxation's first steps, and DFT finished it. No distortion of lower symmetry was looked for, except any that an order of spins or orbitals brings, so the crystal may be unstable against one.", "The values with spin–orbit coupling rest on a further run, with no atom moved. All the others leave it out.", "The hull is built from a list of measured and predicted phases of these elements, in the same method. Most of those were relaxed by a learned potential and then loosely by DFT, which in a few left the potential's cell as it was.", "In our tests the cohesive energies of 22 transition metals missed by 0.4 eV per atom on average, and a compound carries its elements' errors in proportion.", "A label such as Se1 counts that element's sites, in the structure's order.", "Our list of phases has no other structure of this formula, so none was compared."], "caution": "Some of these results are doubtful; see the notes after them.", "structure": {"cell": {"a": 7.536, "b": 3.652, "c": 9.602, "beta": 108.52}, "sites": [["Ni", "2e", 0.0544, 0.25, 0.1168], ["Ti", "2e", 0.6804, 0.25, 0.6552], ["Sn", "2e", 0.1942, 0.25, 0.8285], ["Se", "2e", 0.0871, 0.25, 0.3681], ["Se", "2e", 0.5659, 0.25, 0.3661], ["Se", "2e", 0.7447, 0.25, 0.9269]], "relaxed_in": "r²SCAN+rVV10", "before_relaxation": {"source": "a calculated one from the Alexandria database", "space_group": "P2_1/m", "cell": {"a": 7.805, "b": 3.684, "c": 9.624, "beta": 109.19}, "sites": [["Ni", "2e", 0.0636, 0.25, 0.1156], ["Ti", "2e", 0.6756, 0.25, 0.6549], ["Sn", "2e", 0.1781, 0.25, 0.8203], ["Se", "2e", 0.0991, 0.25, 0.3712], ["Se", "2e", 0.5638, 0.25, 0.3637], ["Se", "2e", 0.7473, 0.25, 0.9307]]}}, "values": {"formation_energy_eV_per_atom": -0.74, "energy_above_hull_meV_per_atom": 110, "cohesive_energy_eV_per_atom": 4.31, "band_gap_eV": 0.0, "states_at_fermi_level_per_eV_per_atom": 0.13, "unenhanced_sommerfeld_coefficient_mJ_per_K2_per_mol_of_atoms": 0.3, "density_g_per_cm3": 6.13, "volume_Å3_per_atom": 20.88, "magnetic_order": "none", "formation_energy_with_spin_orbit_eV_per_atom": -0.736, "band_gap_with_spin_orbit_eV": 0.0, "states_at_fermi_level_with_spin_orbit_per_eV_per_atom": 0.13, "dimensions_of_bonding": 2, "is_polar": false, "nearest_neighbours_Å": {"Ni–Se": 2.35, "Ti–Se": 2.5, "Ni–Sn": 2.78}, "neighbours": {"Ni": "4 Se (1 at 2.35, 1 at 2.46 and 2 at 2.49 Å), 2 Sn at 2.78 Å, 2 Ni at 2.81 Å and 2 Ti at 3.06 Å [NiSe₄ tetrahedron, angles 94 to 122°]", "Ti": "6 Se at 2.50 to 2.63 Å and 2 Ni at 3.06 Å [TiSe₆ octahedron, angles 85 to 100°]", "Sn": "2 Ni at 2.78 Å and 4 Se (2 at 2.89 and 2 at 2.98 Å) [SnSe₄, all to one side, with angles of 76, 78, 91 and 143°; 2 more Se at 3.50 Å]", "Se1": "1 Ni at 2.35 Å, 2 Ti at 2.59 Å and 2 Sn at 2.98 Å", "Se2": "3 Ti (2 at 2.57 and 1 at 2.63 Å)", "Se3": "3 Ni (1 at 2.46 and 2 at 2.49 Å), 1 Ti at 2.50 Å and 2 Sn at 2.89 Å"}, "shortest_distances_of_other_pairs_Å": {"Ti–Ti": 3.65, "Sn–Sn": 3.65, "Ti–Sn": 3.7}, "lowest_mixture_of_other_formulas": [{"formula": "TiSe2", "space_group": "P-3m1", "share_of_atoms": 0.5, "formation_energy_eV_per_atom": -1.304, "structure_is_from": "the Materials Project"}, {"formula": "NiSnSe", "space_group": "Pbca", "share_of_atoms": 0.5, "formation_energy_eV_per_atom": -0.396, "structure_is_by_analogy": true}], "energy_above_that_mixture_meV_per_atom": 110}, "notes_on_the_results": {"notes": ["The states at the Fermi level are averaged over about 0.1 eV. Its bands overlap so little that this average may be what gives it most of them, so they and the Sommerfeld coefficient are only rough.", "Through its 4 Se, Ni shares edges with 2 Ni, 2 Ti and 3 Sn, and corners with 2 Ni (Ni–Se–Ni 94°), 1 Ti and 2 Sn. Through its 6 Se, Ti shares edges with 2 Ni, 4 Ti and 1 Sn, and corners with 1 Ni and 4 Sn. Through its 4 Se, Sn shares edges with 3 Ni, 1 Ti and 2 Sn, and corners with 2 Ni and 4 Ti.", "The strongest bonds, judged by their lengths, form layers, and the shortest contact between those is Sn–Se at 3.50 Å.", "The formation energy is relative to ferromagnetic fcc Ni, ω-Ti (lower in r²SCAN+rVV10 than its usual form), grey Sn and trigonal Se.", "No lower state came from starting with parallel or opposed spins.", "It has no gap, as the valence and conduction bands overlap, by at least 0.05 eV.", "With spin–orbit coupling it has no gap, as the valence and conduction bands overlap by at least 0.04 eV. Without it there is none, as they overlap by at least 0.05 eV. The two overlaps come from different k-points, so a change in them needn't all be the coupling's.", "Its bands, in r²SCAN+rVV10, touch or overlap only slightly, and that functional can close a real gap."]}, "run_times": {"relaxation_and_ground_state": ["The learned potential PET-OMat, first guess at the structure, which DFT may not use (12 atoms): 8 s on 4 vCPUs (AMD EPYC).", "r²SCAN+rVV10 single point, 2 runs (12 atoms): 15 s (120 k-points, light settings) and 17 s (48 k-points, spin-polarised) on 4 vCPUs.", "r²SCAN+rVV10 single point, 16 runs (light settings): from 4 s (12 atoms, 144 k-points) to 52 s (24 atoms, 70 k-points, spin-polarised) on 16 vCPUs, summing to 4.1 min.", "r²SCAN+rVV10 relaxation, 2 runs (12 atoms): 30 s (360 k-points, 2 steps) and 70 s (144 k-points, 9 steps) on 16 vCPUs (Intel Xeon).", "r²SCAN+rVV10 single point with band energies, 3 runs (12 atoms, 180 k-points): from 6 s (bands at 15 k-points) to 17 s (bands at 270 k-points) on 16 vCPUs, summing to 37 s.", "r²SCAN+rVV10 single point with density of states (12 atoms, 72 k-points, 576-point k-mesh for the density of states): 31 s on 16 vCPUs (Intel Xeon).", "r²SCAN+rVV10+SOC single point with density of states (12 atoms, 72 k-points, 576-point k-mesh for the density of states): 7.9 min on 16 vCPUs (Intel Xeon).", "r²SCAN+rVV10+SOC single point with band energies (12 atoms, 72 k-points, bands at 13 k-points): 13 s on 16 vCPUs (AMD EPYC).", "Together these used 4.0 vCPU-hours."]}}